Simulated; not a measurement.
{"formula": "Y2Mo3O12", "space_group": "P-42_1m", "property": "point defect", "of": {"defect": "Mo vacancy", "site_is_one_of": [["Mo", "2a", 0, 0, 0], ["Mo", "4e", 0.2069, 0.7069, 0.6444]]}, "method": {"name": "r²SCAN supercell at one k-point, searched from several starting structures in PBEsol, corrected for its size, and set against HSE06's band edges", "program": "VASP 6.6.1, with our DFT code for the band edges and the permittivity, and pydefect 0.10.1 for the correction"}, "notes": ["Charges from +2 to −6 were calculated, in a supercell of 68 atoms whose images lie 10.4 Å apart. There, at one mean-value k-point, away from Γ, VASP relaxed 40 defect structures with PBEsol, and then, with r²SCAN, the best at each charge that the defect held. A relaxation stops, often at its first step in the second functional, once it is predicted to gain under 4 meV more in the first or 8 meV in the second, and that gain is counted. One that runs out of steps may have up to 50 meV left. The size correction (after Kumagai and Oba) uses a static permittivity of 8.0 to 8.3 by axis.", "Each charge's spin was chosen at a k-point that splits degenerate levels, and in PBEsol unless another came close there, so a higher one may be the true one. Only the nearest neighbours are listed, so longer bonds may be left out.", "The remaining notes are on the crystal's structure and ground state.", "A real form can lie above another if it is made at high pressure or temperature. DFT can also misrank two forms, as r²SCAN puts rutile above anatase, and hcp Co above bcc.", "In a wide-gap oxide of Ti, V, Nb, Ta, Mo or W, the gap in r²SCAN is typically 0 to 15% below the measured edge of absorption, by our tests."], "caution": "Some of these results are doubtful; see the notes after them.", "structure": {"cell": {"a": 7.366, "c": 10.569}, "sites": [["Y", "4e", 0.1865, 0.6865, 0.2615], ["Mo", "2a", 0, 0, 0], ["Mo", "4e", 0.2069, 0.7069, 0.6444], ["O", "4e", 0.1946, 0.6946, 0.4789], ["O", "4e", 0.3734, 0.8734, 0.6904], ["O", "8f", 0.0045, 0.225, 0.704], ["O", "8f", 0.0407, 0.8095, 0.0967]], "relaxed_in": "r²SCAN", "starting_structure": "a calculated one from the Materials Project"}, "values": {"stable_charges": null, "transition_levels": null, "formation_energy_with_fermi_level_at_valence_band_top_eV": null, "formation_energy_with_fermi_level_in_mid_gap_eV": null}, "ground_state": {"method": "r²SCAN", "program": "our DFT code", "energy_above_hull_meV_per_atom": 8, "magnetic_order": "none"}, "notes_on_the_results": {"notes": ["The band edges are HSE06's, by our DFT code, 5.0 eV apart. Aligned by the mean electrostatic potential, HSE06's valence-band top lies 0.70 eV below r²SCAN's, and its conduction-band bottom 0.36 eV above r²SCAN's, whose gap is 3.96 eV with the supercell's settings. Unless it is said below, a deep level stays put while those edges move, so its depth changes by that edge's shift.", "The defect's levels aren't settled, since at a charge of −2, −4 and −6 the whole cell rearranged. Started from the same rearrangement, the perfect supercell gains nothing that matters in PBEsol, so the rearrangement is the defect's own, and reaches too far for this cell.", "The study goes on without counting those runs of the defect, so none of the numbers below is settled. That leaves no calculated state at a charge of −2, −4 and −6, though one there may be stable. It may lie far lower, so any formation energy below may be far too high, and any charge beyond those that were calculated is a guess. As the Fermi level rises through the gap, the defect's charge goes from +2 to +1, then 0, then −1. (+2/+1) lies 1.68 eV above the valence-band top and 3.34 eV below the conduction-band bottom. (+1/0) lies 2.92 eV above the valence-band top and 2.10 eV below the conduction-band bottom. (0/−1) lies 3.26 eV above the valence-band top and 1.76 eV below the conduction-band bottom.", "At a charge of −1, with one unpaired electron and 96% of the atoms' spin on two O, one O atom nearby moves 3.0 Å, into the empty site, and then has 1 O at 1.34 Å, while one other O atom moves 1.7 Å, and 4 atoms have between them formed 2 O–O bonds of 1.34 to 1.44 Å. At a charge of 0, with two unpaired electrons and 97% of the atoms' spin on four O, one O atom nearby moves 3.1 Å, into the empty site, and then has 1 O at 1.33 Å, and 4 atoms have between them formed 2 O–O bonds of 1.33 Å. At a charge of +1, with one unpaired electron and 99% of the atoms' spin on four O, one O atom nearby moves 2.8 Å, into the empty site, and then has 1 O at 1.29 Å, and 4 atoms have between them formed 2 O–O bonds of 1.29 Å. At a charge of +2, one O atom nearby moves 2.1 Å, into the empty site, and then has 1 O at 1.22 Å, while one other O atom moves 1.7 Å, and 4 atoms have between them formed 2 O–O bonds of 1.22 Å.", "Formation energy, not settled: 6.26 eV with the Fermi level in mid-gap (2.07 eV at the valence-band top and 4.91 eV at the conduction-band bottom), under the conditions of growth that favour the defect most, with a chemical potential, counted from the element at 0 K, of −5.39 eV for Mo, in equilibrium with O₂ gas at 1000 K and 1 bar and solid Y₂MoO₆ from the Materials Project. Under the conditions that favour it least, it costs 3.78 eV more.", "At a charge of 0 the defect can capture a hole from the valence-band top, which frees 2.92 eV. Its luminescence isn't settled, since its levels aren't, so these numbers are only for information. The atoms then move, by 8.0 amu^½ Å in mass-weighted distance, and give 1.29 eV to phonons, so the emission peaks at 1.63 eV. Of that relaxation, 0.41 eV is the correction for the cell's size, mostly for the ions' polarisation beyond it. The motion and its forces are only those within the cell. By the forces that set off that motion, the phonons' mean energy is 78 meV, and so the Huang–Rhys factor is 17. That makes the band 0.75 eV wide at half its height in the cold, and 0.78 eV at 300 K. The two states' parabolas cross 0.51 eV up, which is the classical barrier to capture without light. Any error in HSE06's gap passes into these energies.", "At a charge of −2, −4 and −6 at least one starting structure didn't settle, or rearranged the whole cell, and is left out. It didn't settle on every site, so a lower one may have been missed. At a charge of −4 or above, the vacancy's holes can bond the anions around it in many ways. So further starting structures brought those anions together, or moved one towards the empty site. The most promising new structures, if any, were also relaxed in r²SCAN, and count where it finds them clearly lower. A still lower one isn't ruled out.", "These further numbers aren't settled. States at a charge of −2, −4 and −6 aren't counted, since the whole cell rearranged. If they are counted, then by r²SCAN's own states, at +2, +1, 0, −1, −2, −4 and −6, (−1/−4) lies 1.20 eV below the conduction-band bottom, (−4/−6) lies 0.83 eV below the conduction-band bottom and the uncounted state at a charge of −2 misses being stable by 0.29 eV.", "The remaining notes are on the crystal's structure and ground state.", "The crystal lies 8 meV per atom above another structure of this formula, one built by analogy with a form of Sm₂Mo₃O₁₂, in space group C2/c."], "on_the_method": {"known_error": "This sort of defect wasn't checked systematically, but donors' levels deeper than 0.1 eV were 0.4 eV from measured ones on average, and anion vacancies' 0.6 eV; formation energies were 0.5 eV off for Schottky and Frenkel pairs, nearly all in halides, and a like calculation of neutral oxygen vacancies was 0.8 eV off."}}, "run_times": {"this_property": ["Our DFT code, r²SCAN single point (34 atoms, 3×3×3 k-mesh): 24 s on 4 vCPUs (Intel Xeon).", "Our DFT code, HSE06 single point with band energies (34 atoms, 8 k-points, bands at 1 k-point): 2.3 min on 16 vCPUs (Intel Xeon).", "Our DFT code, r²SCAN single point with band energies (34 atoms, 32 k-points, bands at 4 k-points): 42 s on 4 vCPUs (Intel Xeon).", "Our DFT code, r²SCAN DFPT Γ-point phonons, permittivity and Born charges with their ground state (34 atoms, 3×3×3 k-mesh, further k-points of its own for the field's response): 1.7 min on 16 vCPUs (AMD EPYC).", "pydefect, finite-size charge corrections, 43 runs: 2 to 4 s each on 4 vCPUs, summing to 1.7 min.", "Its runs, timed or not, include those on the perfect crystal, and any on an element, but not those behind its hull of competing phases."]}}